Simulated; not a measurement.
{"formula": "AuSbO3", "space_group": "C2/m", "property": "quasiparticle band gap", "method": {"name": "G₀W₀ from HSE06 with the DFT code's correction for the incomplete basis, without phonons or spin–orbit coupling", "program": "The DFT code, with the basis correction from", "known_error": "In our one test on a compound of Au, G₀W₀ from HSE06 with the basis correction and the self-energy's diagonal alone lay 0.25 eV below one measured optical gap (9%), which an exciton can lower. Spin–orbit coupling was left out of that test."}, "notes": ["Spin–orbit coupling on Au and Sb can narrow the gap by tenths of an eV or more where their p or d states form a band edge, above all a degenerate one.", "Excitons absorb light below this gap: by some tens of meV in a covalent semiconductor, by up to several tenths of an eV in an oxide, and by 1 to 4 eV where molecular ions or separate groups, such as NO₂⁻ or VO₄³⁻, hold them."], "caution": "The crystal's structure or ground state is in some doubt; see the notes after the results.", "structure": {"cell": {"a": 5.394, "b": 9.218, "c": 6.471, "beta": 105.76}, "sites": [["Au", "4g", 0, 0.1813, 0], ["Sb", "4h", 0, 0.34, 0.5], ["O", "4i", 0.4458, 0, 0.6832], ["O", "8j", 0.1294, 0.1893, 0.329]], "relaxed_in": "r²SCAN", "starting_structure": "a calculated one from the Open Quantum Materials Database"}, "values": {"band_gap_eV": 1.66, "gap_type": "direct", "valence_top_at": "Γ", "conduction_bottom_at": "Γ", "least_direct_gap_eV": 1.66, "numerical_error_eV": 0.25, "quasiparticle_weight_at_valence_top": 0.8, "quasiparticle_weight_at_conduction_bottom": 0.82, "gap_between_the_same_states_in_HSE06_eV": 0.51, "gap_between_the_same_states_with_bare_exchange_eV": 6.9, "band_gap_with_spin_orbit_eV": null}, "ground_state": {"method": "r²SCAN", "program": "dft", "energy_above_hull_meV_per_atom": 40, "band_gap_eV": 0.0, "band_gap_with_spin_orbit_eV": 0.0, "magnetic_order": "none"}, "notes_on_the_results": {"notes": ["On 100 k-points, with the screening and the empty bands cut off at 100 eV, G₀W₀'s gap is an unconverged 1.33 eV between the final edge states. Extrapolating the mesh, from 45 and 100 points, changes that by 0.00 eV. The DFT code's own correction for the incomplete basis, taken from two further runs on that finer mesh, one without it and one with it and with the program's own choice of bands and screening cutoff, changes it by +0.32 eV. The numerical error is about ±0.25 eV, mostly from the basis. The basis's share of that error isn't measured for this crystal, but is taken as 40% of the correction, and at least 0.25 eV.", "The compact d levels of Au converge very slowly with the basis in GW, so where they form a band edge, the gap rests on the DFT code's correction for that basis, and may be off by a few tenths of an eV. Its accuracy isn't established for Au, where the error may be larger.", "The gap with spin–orbit coupling isn't given. The coupling's effect is taken from r²SCAN's band edges, and without a hybrid the crystal has hardly any gap.", "As is usual, this G₀W₀ takes only the self-energy's diagonal, and linearises the quasiparticle equation. The weights Z are from the runs without the basis correction.", "The DFT code gives the quasiparticle levels and their correction for the basis, and our own scripts extrapolate them in k-points and interpolate them onto a denser mesh of k-points.", "The remaining notes are on the crystal's structure and ground state.", "The ground state's bands, in r²SCAN, touch or overlap only slightly, and that functional can close a real gap."]}, "run_times": {"this_property": ["G₀W₀@HSE06 quasiparticle energies with their ground state (10 atoms, 45 k-points, 404 bands, 100 eV screening cutoff): 33 s on 16 vCPUs (Intel Xeon).", "G₀W₀@HSE06 quasiparticle energies with their ground state (10 atoms, 100 k-points, 404 bands, 100 eV screening cutoff): 35 s on 60 vCPUs (Intel Xeon).", "r²SCAN single point with band energies (10 atoms, 288 k-points, bands at 45 k-points): 11 s on 16 vCPUs (Intel Xeon).", "G₀W₀@HSE06 quasiparticle energies without the basis correction, with their ground state (10 atoms, 100 k-points, 404 bands, 100 eV screening cutoff): 4.0 min on 4 vCPUs (Intel Xeon).", "G₀W₀@HSE06 quasiparticle energies with the basis correction, with their ground state (10 atoms, 100 k-points, 265 bands, 100 eV screening cutoff): 4.2 min on 4 vCPUs (Intel Xeon).", "Together these used 79 vCPU-minutes."]}}